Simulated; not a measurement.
{"formula": "La4Co2Pd", "space_group": "I-42d", "property": "magnetic ground state among collinear orders", "method": {"name": "r²SCAN", "program": "dft", "known_error": "On metals of V to Ni other than oxides and halides in our tests, it told rightly whether a magnet has a net moment or is an antiferromagnet in 82 of 96, made strong magnets' net moments 14% too large on average, and gave moments to 13 of 22 that have no magnetic order. Its competing phases and elements may have used any of our builds. Put on one zero, their energies agreed within 0.13 meV per atom in nine of ten, but about one magnetic run in fifty ended in another state."}, "notes": ["r²SCAN puts the magnetic metals Cr, Fe and Co too low in energy beside many of their compounds, so one that has been made can seem unstable, most of all where that element is among its competing phases."], "structure": {"cell": {"a": 9.128, "c": 8.424}, "sites": [["La", "16e", 0.0566, 0.1936, 0.3363], ["Co", "8d", 0.3708, 0.25, 0.125], ["Pd", "4a", 0, 0, 0]], "relaxed_in": "r²SCAN", "starting_structure": "a calculated one from the Alexandria database"}, "values": {"magnetic_order": "none", "kind_of_order_is_decided_in_this_method": true, "net_moment_μB_per_formula_unit": 0.0}, "ground_state": {"method": "r²SCAN", "program": "dft", "energy_above_hull_meV_per_atom": 117}, "notes_on_the_results": {"notes": ["No lower state came from starting with parallel or opposed spins."]}}